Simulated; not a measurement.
{"what": "The least recoil energy that knocks SiCl₃ off a surface, as in sputtering and in the ion step of plasma atomic layer etching", "surface": "bare Si(100), with buckled dimers (p(2×2)), then modified (added Cl: 12 in the cell, or 10.2 per nm²)", "kick": "It's given to the group SiCl₃, led by its Si, along the outward normal. All its atoms get the same velocity, whereas a real collision usually hits one. Of a recoil of the Si alone, only 21% would be the motion of the group as a whole, so its threshold could be quite different.", "series": "Other records change the material, its ending, the modifier, its coverage, the kicked atoms or the angle.", "method": "Born–Oppenheimer molecular dynamics in plane-wave PAW DFT, with r²SCAN in VASP, a cutoff of 400 eV and no dipole correction. It has a shifted 2×2 mesh, Gaussian smearing of 0.08 eV, whose free energy it follows, and the PAW files Cl, H and Si.", "search": "The kicked atoms are given one common velocity, and the rest start still, at 0 K. Velocity Verlet moves them on VASP's forces, with no thermostat and a time step that keeps each move under about 0.1 Å. As bonds stretch, the electrons are solved again from spin-polarised starts, and a lower state is taken. A trial near the threshold then goes back to about where that state became the lower. The energy that it still gains is added to the outward motion of the kicked atoms and their ligands. A trial ends once the leading atom has turned back, or has come clear, with whatever it carries, by 2.5 Å more than the covalent radii's sum and at least 4 Å, or by 0.8 Å less once it's over the whole slab and pulled by under 0.2 eV/Å. One that does neither in 1.6 ps or 700 steps, or that nears the slab's next image, counts as not leaving. One that is clear counts as leaving if it has energy to spare. That is its kinetic energy along the normal, less the binding that remains and the numerical drift of the total energy, of which a hot molecule, or one with atoms that weren't kicked, is charged only its rise's share. The binding comes from the slab and the fragment calculated apart, each neutral and as it stands. Kicks are tried until one that takes it off and one that doesn't lie within 6%. That assumes that a stronger kick never does less, which can fail where the atom runs into others or can take them with it. Where that seemed likely, a weaker kick was tried too.", "limits": "This is one site and one direction, and counts only the first flight. What leaves is taken to be neutral, and the electrons stay in their lowest state that was found. Their total spin is free to change, which a real flight may be too quick for, and would then cost more. There are no vibrations, which would spread the threshold, and no spin–orbit coupling, which would lower it for a heavy open-shell atom. It isn't the ion energy at which sputtering begins, since an ion passes on only part of its energy, and that has to be turned outwards.", "check_against_measurements": "Three thresholds in r²SCAN were checked against electron-beam damage. A threshold's largest part is the energy to free an atom, which was checked by 24 elements' cohesive energies, without zero-point or spin–orbit terms. In r²SCAN those are a mean of 0.36 eV (6%) off, and the differences between elements 0.51 eV (25%), of which 94% have the right sign. The three thresholds meet the marks that were set beforehand, but those differences miss theirs, of 20%, so a comparison between elemental solids is rough. Si's own cohesive energy is 4.67 eV, 0.2% over its sublimation enthalpy at 298 K (CODATA, 1989). Its bonds to other elements weren't checked.", "slab": "Cl₁₂H₁₆Si₅₆, over 118 Å². The slab was cut from the bulk crystal, with 7 atomic layers and an H-capped back. The lowest 2 layers and their H are held. Of the surface before its modification: The p(2×2) buckling stands in for the real face's closely related c(4×2). The modified layer is the lowest, in r²SCAN+rVV10 in our DFT code, of those that learned potentials proposed after 11,095 trial structures. A plasma leaves a layer that is less ordered, and often thicker. Its lattice is r²SCAN+rVV10's, from our DFT code. Its free atoms were relaxed in r²SCAN in VASP, to a largest force of 0.03 eV/Å.", "threshold_in_r²SCAN": {"eV": 3.23, "between_eV": [3.173, 3.347], "found": "where the spare energy vanishes, by interpolation", "the_Si_leaves_just_above_it_as": "SiCl₃", "ratio_to_the_frozen_removal_energy": 1.25}, "the_kicked_atoms": {"about": "In r²SCAN, before the kick. Bonds are judged by distance, up to 1.25 times the covalent radii's sum, but none is counted between a compound's cations, and only one for an H on a non-metal. Bader's charges scatter by about 0.1 e between like atoms, and divide a bond between the host's own atoms unreliably.", "kicked_mass_Da": 134.4, "depth_of_the_Si_under_the_highest_atom_Å": 1.03, "bonds_to_the_rest_Å": {"Si–Si": [2.38]}, "bonds_within_the_group_Å": {"Si–Cl": [2.03, 2.04, 2.04]}, "Bader_charges_e": {"the_kicked_Si": 2.09, "the_whole_group": -0.08, "mean_of_the_atoms_that_hold_it": {"Si": 0.17}}, "the_slab's_gap_on_these_k_points_eV": 1.76}, "frozen_removal_energy": {"about": "The energy to take the kicked atoms far away with every atom frozen, theirs and the slab's, as single points on the r²SCAN structure. The slab and the free atoms are each neutral, and each the lowest that a few starting spins led to. The other methods start from r²SCAN's electronic states, and only rVV10 has long-range dispersion. Nothing relaxes, so it's more than a desorption energy.", "eV": {"r²SCAN": 2.59, "r²SCAN+rVV10": 2.94, "PBEsol": 2.67, "RPBE": 1.94, "HSE06": 2.49}, "the_methods": "agree that it costs energy", "spread_eV": 1.0, "spread_%_of_r²SCAN's": 38.7, "moments_in_r²SCAN_μB": {"free SiCl₃": 1, "the slab that is left": 1.0}}, "trials_in_r²SCAN": [{"kick_eV": 3.173, "outcome": "SiCl₃ comes clear, but would fall back", "after_fs": 230, "steps_calculated": 64, "highest_rise_of_the_group's_centre_Å": 2.16, "kinetic_energy_along_the_normal_eV": 0.05, "binding_that_remains_eV": 0.13, "spare_eV": -0.04, "gained_by_changes_of_spin_state_eV": 0.02, "drift_of_the_total_energy_%_of_the_kick": -0.9}, {"kick_eV": 3.347, "outcome": "SiCl₃ leaves", "after_fs": 207, "steps_calculated": 56, "highest_rise_of_the_group's_centre_Å": 2.28, "kinetic_energy_along_the_normal_eV": 0.17, "binding_that_remains_eV": 0.11, "spare_eV": 0.08, "gained_by_changes_of_spin_state_eV": 0.03, "drift_of_the_total_energy_%_of_the_kick": -1.0}, {"kick_eV": 3.579, "outcome": "SiCl₃ leaves", "after_fs": 163, "steps_calculated": 47, "highest_rise_of_the_group's_centre_Å": 2.2, "kinetic_energy_along_the_normal_eV": 0.38, "binding_that_remains_eV": 0.12, "spare_eV": 0.28, "gained_by_changes_of_spin_state_eV": 0.01, "drift_of_the_total_energy_%_of_the_kick": -0.5}, {"kick_eV": 3.929, "outcome": "SiCl₃ leaves", "after_fs": 150, "steps_calculated": 40, "highest_rise_of_the_group's_centre_Å": 2.31, "kinetic_energy_along_the_normal_eV": 0.68, "binding_that_remains_eV": 0.1, "spare_eV": 0.6, "gained_by_changes_of_spin_state_eV": 0.06, "drift_of_the_total_energy_%_of_the_kick": -0.5}], "the_slowest_flight_that_left": {"about": "In r²SCAN, after the kick of 3.347 eV. The rise, the kinetic energy and the pull are along the normal, for the centre of mass of the kicked atoms with any ligands that hung on them, less any that have broken away. Their moment is that within the PAW spheres, which hold only part of it.", "columns": ["fs", "rise_Å", "kinetic_energy_eV", "the_cell's_potential_energy_eV", "pull_back_eV_per_Å", "moment_μB"], "rows": [[23.68, 0.5, 2.74, 0.5, 1.83, 0.0], [55.48, 1.06, 1.64, 1.49, 2.02, 0.0], [91.25, 1.52, 0.75, 2.32, 1.74, 0.0], [158.82, 2.02, 0.24, 2.8, 0.33, 0.47]], "hardest_pull_eV_per_Å": 2.04, "at_a_rise_of_Å": 0.93, "as_SiCl₃_comes_clear": {"angle_from_the_normal_deg": 19, "kinetic_energy_of_its_sideways_motion_eV": 0.02, "kinetic_energy_of_its_rotation_and_vibration_eV": 0.06, "kinetic_energy_of_the_slab_eV": 0.31, "largest_move_of_an_atom_of_the_slab_Å": 0.33}}, "tests_of_the_method": {"The frozen removal energy in r²SCAN on a Γ-centred 3×3 mesh": {"eV": 2.59, "difference_eV": 0.0, "difference_%": 0.0}}, "structure": {"about": "In Å, with atoms counted from 0.", "cell": [[10.872, 0.0, 0.0], [0.0, 10.872, 0.0], [0.0, 0.0, 27.0]], "symbols": ["Si", "Si", "Si", "Si", "Si", "Si", "Si", "Si", "Si", "Si", "Si", "Si", "Si", "Si", "Si", "Si", "H", "H", "H", "H", "H", "H", "H", "H", "H", "H", "H", "H", "H", "H", "H", "H", "Si", "Si", "Si", "Si", "Si", "Si", "Si", "Si", "Si", "Si", "Si", "Si", "Si", "Si", "Si", "Si", "Si", "Si", "Si", "Si", "Si", "Si", "Si", "Si", "Si", "Si", "Si", "Si", "Si", "Si", "Si", "Si", "Si", "Si", "Si", "Si", "Si", "Si", "Si", "Si", "Cl", "Cl", "Cl", "Cl", "Cl", "Cl", "Cl", "Cl", "Cl", "Cl", "Cl", "Cl"], "positions": [[5.436, 5.436, 2.928], [8.154, 8.154, 2.928], [5.436, 0.0, 2.928], [8.154, 2.718, 2.928], [0.0, 5.436, 2.928], [2.718, 8.154, 2.928], [0.0, 0.0, 2.928], [2.718, 2.718, 2.928], [9.513, 6.795, 4.287], [1.359, 9.513, 4.287], [9.513, 1.359, 4.287], [1.359, 4.077, 4.287], [4.077, 6.795, 4.287], [6.795, 9.513, 4.287], [4.077, 1.359, 4.287], [6.795, 4.077, 4.287], [4.622, 4.638, 2.007], [6.25, 6.233, 2.007], [7.356, 7.339, 2.007], [8.951, 8.968, 2.007], [4.644, 10.056, 2.0], [6.227, 0.815, 2.0], [7.338, 1.927, 2.0], [8.969, 3.509, 2.0], [0.791, 6.251, 2.0], [10.08, 4.62, 2.0], [3.533, 8.945, 2.0], [1.903, 7.362, 2.0], [0.814, 0.798, 2.007], [10.057, 10.074, 2.007], [1.92, 1.904, 2.007], [3.515, 3.532, 2.007], [8.153, 5.424, 5.632], [0.014, 8.15, 5.645], [8.168, -0.02, 5.605], [10.866, 2.734, 5.653], [2.704, 5.488, 5.625], [5.412, 8.162, 5.681], [2.743, 10.836, 5.669], [5.429, 2.709, 5.638], [1.417, 6.876, 7.047], [4.072, 9.495, 7.143], [1.383, 1.36, 6.961], [4.048, 4.121, 6.932], [6.773, 6.748, 6.98], [9.517, 9.51, 6.969], [6.793, 1.292, 6.949], [9.502, 4.101, 7.028], [0.039, 5.499, 8.324], [2.714, 8.173, 8.615], [0.011, 0.02, 8.296], [2.728, 2.75, 8.289], [5.417, 5.394, 8.358], [8.114, 8.137, 8.268], [5.487, 10.873, 8.459], [8.114, 2.658, 8.298], [4.048, 6.538, 9.872], [6.803, 9.389, 9.764], [4.572, 1.905, 9.546], [6.31, 3.523, 9.479], [9.656, 7.007, 9.592], [1.394, 9.827, 9.886], [9.405, 1.263, 9.639], [1.257, 4.02, 9.661], [2.917, 4.751, 11.114], [5.384, 8.033, 11.121], [1.778, 0.876, 11.414], [3.634, 2.41, 11.625], [4.243, 2.423, 13.927], [10.43, 8.787, 10.949], [8.593, 10.356, 10.944], [0.077, 2.418, 10.905], [4.057, -1.505, 11.979], [6.705, 3.575, 11.517], [8.69, 5.747, 10.893], [8.112, 0.039, 12.861], [-0.591, 3.195, 12.689], [10.6, 8.003, 12.84], [5.015, 0.652, 14.557], [5.521, 3.908, 14.487], [2.52, 2.788, 14.953], [6.353, 7.208, 12.717], [2.33, 5.676, 12.857], [1.33, 0.081, 13.268]], "held_atoms": [0, 1, 2, 3, 4, 5, 6, 7, 8, 9, 10, 11, 12, 13, 14, 15, 16, 17, 18, 19, 20, 21, 22, 23, 24, 25, 26, 27, 28, 29, 30, 31], "kicked_atoms": [68, 78, 79, 80], "direction_of_the_kick": [0, 0, 1], "moves_of_over_0.2_Å_by_the_end_of_the_trial_at_3.347_eV": {"Si 59": [0.02, 0.03, 0.23], "Si 66": [-0.04, -0.07, 0.22], "Si 68": [-0.22, -0.13, 2.27], "Si 71": [0.01, -0.01, 0.22], "Cl 72": [0.15, 0.1, 0.23], "Cl 73": [-0.12, 0.14, 0.27], "Cl 76": [-0.03, 0.04, 0.19], "Cl 78": [-0.23, -0.1, 2.46], "Cl 79": [-0.19, -0.09, 2.21], "Cl 80": [-0.28, -0.06, 2.17], "Cl 82": [0.05, -0.1, 0.27], "Cl 83": [0.0, 0.11, 0.31]}}, "run_times": ["r²SCAN relaxation in VASP (84 atoms): 591 s on 32 vCPUs (Intel Xeon).", "single point in VASP (r²SCAN), 8 runs (80 to 84 atoms): 70 to 516 s each on 32 vCPUs (AMD EPYC, Intel Xeon).", "single points of a free atom or molecule in VASP, in several spin states (r²SCAN), 5 runs (4 atoms): 41 to 76 s each on 16 vCPUs (AMD EPYC, Intel Xeon).", "a leg of a r²SCAN trajectory in VASP, 5 runs (84 atoms): 2,241 to 3,691 s each on 32 vCPUs (AMD EPYC, Intel Xeon).", "single points in VASP (r²SCAN, r²SCAN+rVV10, PBEsol, RPBE), 2 runs (80 to 84 atoms): 173 to 312 s each on 32 vCPUs (AMD EPYC).", "single points of a free atom or molecule in VASP, in several spin states (r²SCAN, r²SCAN+rVV10, PBEsol, RPBE) (4 atoms): 84 s on 16 vCPUs (AMD EPYC).", "r²SCAN single point in VASP, with Bader's charges by critic2 (84 atoms): 165 s on 32 vCPUs (AMD EPYC).", "single points in VASP (r²SCAN, HSE06), 2 runs (80 to 84 atoms): 997 to 2,359 s each on 32 vCPUs (AMD EPYC).", "single points of a free atom or molecule in VASP, in several spin states (r²SCAN, HSE06) (4 atoms): 125 s on 16 vCPUs (AMD EPYC)."]}